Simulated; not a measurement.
{"formula": "Ta4CrRu3", "space_group": "P4/mmm", "property": "a calculation that gave no result", "of": {"calculation": "magnetocrystalline anisotropy", "settings": {"functional": "r2SCAN", "self-consistent": false}}, "method": {"name": "magnetocrystalline anisotropy, for the crystal as relaxed in r²SCAN", "program": "dft"}, "notes": ["The remaining notes are on the crystal's structure and ground state.", "r²SCAN puts the magnetic metals Cr, Fe and Co too low in energy beside many of their compounds, so one that has been made can seem unstable, most of all where that element is among its competing phases.", "The magnetic orders were compared without spin–orbit coupling, which is strong on Ru, and can change which is lowest."], "caution": "The crystal's structure or ground state is in some doubt; see the notes after the results.", "structure": {"cell": {"a": 3.129, "c": 12.614}, "sites": [["Ta", "2g", 0, 0, 0.1171], ["Ta", "2g", 0, 0, 0.3736], ["Cr", "1c", 0.5, 0.5, 0], ["Ru", "1d", 0.5, 0.5, 0.5], ["Ru", "2h", 0.5, 0.5, 0.2492]], "relaxed_in": "r²SCAN", "starting_structure": "a calculated one from the Alexandria database"}, "ground_state": {"method": "r²SCAN", "program": "dft", "energy_above_hull_meV_per_atom": 47, "magnetic_order": "ferromagnetic", "kind_of_order_is_decided_in_this_method": false}, "notes_on_the_results": {"notes": ["The anisotropy is not settled, since the spins' response to spin–orbit coupling could not be solved.", "The remaining notes are on the crystal's structure and ground state.", "The magnetic order is undecided, since the lowest states are too close to rank with confidence. DFT often gives a metal weak moments that the real one lacks, so this one's may not be real."]}, "run_times": {"this_calculation": ["r²SCAN single point with force-theorem magnetic anisotropy, stopped by an error (8 atoms, 288 k-points, spin-polarised): 28 s on 16 vCPUs (AMD EPYC)."]}}